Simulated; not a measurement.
{"formula": "MgS", "space_group": "F-43m", "property": "point defect", "of": {"defect": "Sc on Mg's site"}, "method": {"name": "HSE06 supercell at one k-point, with the atoms held where r²SCAN left them after a search in PBEsol, and corrected for its size", "program": "VASP 6.6.1, with our DFT code for the band gap and the permittivities, and pydefect 0.10.1 for the correction", "known_error": "Twenty donors' levels were 0.13 eV from measured ones on average, but the eight deeper than 0.1 eV were 0.3 off and the worst 1.2."}, "notes": ["Where Sc has a partly filled d or f shell, its levels are less sure, since its structures and spins come from semilocal functionals, and a hybrid too can misplace such a shell.", "Only the nearest neighbours are listed, so longer bonds may be left out.", "The remaining notes are on the crystal's structure and ground state.", "The gap in r²SCAN is typically 20 to 30% too narrow, by our tests."], "caution": "Some of these results are doubtful; see the notes after them.", "values": {"host_band_gap_eV": 4.53, "stable_charges": [1, 0], "further_charges_may_be_stable": true, "transition_levels": [{"charges": "+1/0", "above_valence_band_eV": 3.85, "below_conduction_band_eV": 0.68}]}, "structure": {"cell": {"a": 5.663}, "sites": [["Mg", "4a", 0, 0, 0], ["S", "4c", 0.25, 0.25, 0.25]], "relaxed_in": "r²SCAN", "starting_structure": "a calculated one from the Open Quantum Materials Database"}, "ground_state": {"method": "r²SCAN", "program": "our DFT code", "energy_above_hull_meV_per_atom": 31, "magnetic_order": "none"}, "notes_on_the_results": {"notes": ["Charges from +1 to −3 were calculated, in a supercell of 54 atoms whose images lie 12.0 Å apart. There, at one mean-value k-point, away from Γ, VASP relaxed 19 defect structures with PBEsol, and then, with r²SCAN, the best at each charge that the defect held. A relaxation stops, often at its first step in the second functional, once it is predicted to gain under 4 meV more in the first or 8 meV in the second, and that gain is counted. One that runs out of steps may have up to 50 meV left. The size correction (after Kumagai and Oba) uses a static permittivity of 6.2.", "VASP then ran HSE06 on two of the defect's structures and on the perfect cell, with the atoms held. Those are the states that were stable in r²SCAN or might become so, with any other spin that lay lowest in PBEsol but that neither of the two could hold, and the hybrid hasn't tested any other charge. The valence-band top is the perfect cell's highest level, moved by r²SCAN's step from its k-point to the true top, and the gap of 4.5 eV is HSE06's by our DFT code.", "As the Fermi level rises through the gap, the defect's charge goes from +1 to 0. (+1/0) lies 3.85 eV above the valence-band top and 0.68 eV below the conduction-band bottom. No negative state was found to be stable in the gap (but no starting structure put a second electron into the first one's distortion).", "Counting from the valence-band top, the study from r²SCAN's energies, in the same gap, has (+1/0) at 2.93 eV. That study's energy at a charge of 0 isn't plain r²SCAN's, whose self-interaction tends to spread a carrier. The trapped electron's energy is taken from its orbital, as calculated in the same structure without that carrier. Not all of that study's levels are settled.", "At a charge of +1, it has 4 S at 2.45 Å, where Mg had 4 S at 2.45 Å. At a charge of 0, with one unpaired electron and 94% of the atoms' spin on one Sc, it has 4 S at 2.57 Å, where Mg had 4 S at 2.45 Å.", "With self-interaction taken out, the study in r²SCAN traps an electron 1.60 eV from the conduction-band bottom, at a charge of 0. Methods can differ by half an eV or more on such a carrier, even on one structure.", "HSE06 often makes so wide a gap too narrow, by a few tenths of an eV or, in the widest, by over 2 eV, so levels may lie further from one edge or both than is given, and one just inside the true gap may be missed.", "The remaining notes are on the crystal's structure and ground state.", "The crystal lies 31 meV per atom above another structure of this formula, a measured one (COD 9008672) in space group Fm-3m."]}, "run_times": {"this_property": ["Our DFT code, r²SCAN single point (2 atoms, 6×6×6 k-mesh): 3 s on 4 vCPUs (Intel Xeon Platinum 8488C).", "Our DFT code, HSE06 single point with band energies (2 atoms, 5×5×5 k-mesh, bands at 2 k-points): 6 s on 16 vCPUs (AMD EPYC).", "Our DFT code, r²SCAN single point with band energies (2 atoms, 7×7×7 k-mesh, bands at 4 k-points): 3 s on 4 vCPUs (AMD EPYC 9R45).", "Our DFT code, r²SCAN DFPT Γ-point phonons, permittivity and Born charges with their ground state (2 atoms, 6×6×6 k-mesh, further k-points of its own for the field's response): 6 s on 4 vCPUs (Intel Xeon 6975P-C).", "pydefect, finite-size charge corrections, 27 runs: 2 to 3 s each on 4 vCPUs (AMD EPYC), summing to 59 s.", "Its runs, timed or not, include those on the perfect crystal, and the semilocal search for the defect's structures."]}}